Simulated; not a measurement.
{"formula": "Ce2AuP2O", "space_group": "P-1", "property": "lattice thermal conductivity", "of": {"temperature_K": 300}, "method": {"name": "the phonons' Boltzmann equation with three-phonon, four-phonon and isotope scattering but none by electrons or spins, and wave-like tunnelling between branches, on forces from r²SCAN", "program": "The DFT code, phono3py 4.13 and FourPhonon 1.3, with our own scripts for the force constants", "known_error": "In our test of r²SCAN near 300 K on 44 crystals that are bonded in three dimensions, it lay typically 13% above single crystals' measured values and 50% above polycrystals', and one in ten was off by a factor of 2. None of those was a metal or a magnet, or held hydrogen."}, "notes": ["The conductivity is a mean over directions, for the perfect lattice as it is at 0 K, whether or not that survives to this temperature.", "The force constants were fitted to the forces in 68 randomly displaced supercells, without the long-range forces of Born charges, for which the crystal's gap in r²SCAN is too narrow.", "The forces are those of the ferromagnetic state that was calculated, at 0 K. Heat that the spins carry is left out, and so is their scattering of phonons. That scattering would lower the lattice's part, above all where the spins are disordered. In our test at 300 K, MnF₂, MnO and MnTe, and NiO and Fe₂O₃ with a U, came out at 0.7 to 1.4 times their measured conductivities, but Cr₂O₃ at 3.4 times.", "The strongest bonds set the cubic forces' share, which says little of a loosely held atom.", "The carriers' medians are weighted by the heat that each mode carries, and that of the free path needn't be the product of the other two. These medians follow whichever modes still carry the heat, so more scattering can raise them.", "The carriers' speed along a direction is only its part that way, and the figures that name no direction are of the mean.", "Branches are counted from the lowest at each wavevector.", "The phonons' mesh has 735 wavevectors, and a listed mode's share of the heat is that of all its equivalent wavevectors together. The modes nearest Γ also stand for the longer waves that the mesh misses, so their shares, and those of the lowest frequencies, depend on the mesh.", "Tunnelling between branches is in the conductivity, and is left out of the shares of the heat and of the medians.", "As calculated, the crystal has no gap, or one of under 0.1 eV. Heat that electrons carry, which is most of a good metal's, is left out, and so is their scattering of phonons.", "An element's sites are numbered in the order in which the structure lists them.", "The heat capacity and the diffusivity too are the vibrations' alone.", "Wavevectors q are in the reciprocal axes of the conventional cell.", "The values leave out spin–orbit coupling.", "The remaining notes are on the crystal's structure and ground state.", "r²SCAN leaves the 4f electron of trivalent Ce at the Fermi level, which can make an insulator a metal. A partly filled 4f shell has several states in r²SCAN, and a calculation can end in one that is up to 0.1 eV per atom above the lowest.", "Beside the open 4f shell of trivalent Ce, Eu or Yb, the gap in r²SCAN usually opens at the 4f levels, and was 4 to 8 times too narrow in our tests on five oxides.", "r²SCAN can choose the wrong magnetic order, or give one to a crystal that really has none."], "caution": "Some of these results are doubtful; see the notes after them.", "values": {"conductivity_W_per_m_K": 2.9, "conductivity_by_axis_W_per_m_K": {"a": 4.3, "b": 2.6, "c": 2.0}, "principal_conductivities_W_per_m_K": [1.7, 2.6, 4.3], "isotopically_pure_conductivity_W_per_m_K": 2.9, "conductivity_in_100_nm_grains_W_per_m_K": 1.8, "conductivity_by_axis_within_one_100_nm_grain_W_per_m_K": {"a": 2.9, "b": 1.5, "c": 1.3}, "frequency_below_which_heat_is_carried_in_100_nm_grains_cm-1": {"50%": 48, "90%": 130}, "percent_of_heat_by_the_lowest_three_branches_in_100_nm_grains": 63, "lattice_thermal_diffusivity_mm2_per_s": 1.5, "isochoric_heat_capacity_MJ_per_m3_K": 1.86, "heat_carriers": {"median_free_path_nm": 49, "median_speed_km_per_s": 2.0, "median_lifetime_ps": 20, "percent_of_heat_capacity_that_carries_half_the_heat": 0.57}, "heat_carriers_along_the_best_direction": {"median_speed_km_per_s": 1.5, "median_lifetime_ps": 17, "percent_of_heat_capacity_that_carries_half_the_heat": 0.65}, "heat_carriers_along_the_worst_direction": {"median_speed_km_per_s": 1.3, "median_lifetime_ps": 22, "percent_of_heat_capacity_that_carries_half_the_heat": 0.29}, "frequency_below_which_heat_is_carried_cm-1": {"50%": 35, "90%": 100}, "percent_of_heat_by_frequency_cm-1": {"0 to 20": 14, "20 to 40": 44, "40 to 60": 20, "60 to 80": 9, "80 to 100": 5, "100 to 120": 3, "120 to 140": 2, "140 to 160": 1, "over 160": 4}, "percent_of_heat_by_branch": {"1": 24, "2": 26, "3": 27, "4": 2, "5": 2, "6": 2, "7 to 36": 17}, "modes_that_carry_the_most_heat": [{"branch": 3, "at": "q = (1/15, 0, 0)", "equivalent_wavevectors": 2, "frequency_cm-1": 26, "speed_km_per_s": 4.5, "lifetime_ps": 66, "percent_of_heat": 3.7}, {"branch": 3, "at": "q = (0, 1/7, 0)", "equivalent_wavevectors": 2, "frequency_cm-1": 30, "speed_km_per_s": 4.5, "lifetime_ps": 54, "percent_of_heat": 3.6}, {"branch": 3, "at": "q = (1/15, 0, 1/7)", "equivalent_wavevectors": 2, "frequency_cm-1": 32, "speed_km_per_s": 4.2, "lifetime_ps": 48, "percent_of_heat": 2.5}, {"branch": 2, "at": "q = (1/15, 0, 0)", "equivalent_wavevectors": 2, "frequency_cm-1": 15, "speed_km_per_s": 2.6, "lifetime_ps": 130, "percent_of_heat": 2.4}, {"branch": 3, "at": "q = (1/15, 1/7, 0)", "equivalent_wavevectors": 2, "frequency_cm-1": 34, "speed_km_per_s": 4.2, "lifetime_ps": 43, "percent_of_heat": 2.2}, {"branch": 3, "at": "q = (0, 0, 1/7)", "equivalent_wavevectors": 2, "frequency_cm-1": 24, "speed_km_per_s": 3.5, "lifetime_ps": 50, "percent_of_heat": 1.9}, {"branch": 3, "at": "q = (0, 1/7, 1/7)", "equivalent_wavevectors": 2, "frequency_cm-1": 31, "speed_km_per_s": 4.0, "lifetime_ps": 39, "percent_of_heat": 1.8}, {"branch": 1, "at": "q = (0, 1/7, 0)", "equivalent_wavevectors": 2, "frequency_cm-1": 12, "speed_km_per_s": 2.2, "lifetime_ps": 100, "percent_of_heat": 1.6}], "heat_capacity_weighted_anharmonic_linewidth_percent_of_frequency": 2.0, "cubic_forces_at_classical_thermal_displacements_percent_of_harmonic": 20, "four_phonon_percent_of_heat_carrying_phonons_scattering": 6, "tunnelling_percent_of_conductivity": 4}, "structure": {"cell": {"a": 4.242, "b": 7.897, "c": 7.942, "alpha": 77.72, "beta": 75.15, "gamma": 75.28}, "sites": [["Ce", "2i", 0.1356, 0.1863, 0.0464], ["Ce", "2i", 0.1827, 0.7654, 0.3848], ["Au", "2i", 0.404, 0.3724, 0.2949], ["P", "2i", 0.1519, 0.4745, 0.7332], ["P", "2i", 0.4265, 0.954, 0.6429], ["O", "2i", 0.274, 0.8718, 0.0764]], "relaxed_in": "r²SCAN", "starting_structure": "a measured one from the Crystallography Open Database"}, "ground_state": {"method": "r²SCAN", "program": "dft", "energy_above_hull_meV_per_atom": 0, "magnetic_order": "ferromagnetic", "kind_of_order_is_decided_in_this_method": false}, "notes_on_the_results": {"notes": ["The direction of the lowest principal value lies 23° from c.", "The conductivity would be 7% higher without four-phonon scattering, and 2% lower in the relaxation-time approximation.", "Our own correction for the longest sound waves, which phono3py's mesh samples poorly, gives 15% of the conductivity.", "The grains' walls are taken to scatter every phonon. The conductivity in grains includes 0.11 W/(m K) of tunnelling, which was calculated again with the walls' scattering added to the modes' widths. The values by axis within one grain include tunnelling.", "Tunnelling isn't calculated again for the mean values without four-phonon scattering and with one isotope of each element, but is held at 0.11 W/(m K).", "By the fitted force constants, the lowest optical mode at Γ is 57 cm⁻¹, moving the atoms mostly along a, with 76% of its kinetic energy on Au and 15% on Ce (13% on Ce2); and the lowest mode of the waves that double the cell, at q = (0, 0, 1/2), is 28 cm⁻¹, with 56% of its kinetic energy on Ce (44% on Ce1 and 12% on Ce2) and 36% on Au. Under 40 cm⁻¹ the fit can be off by tens of cm⁻¹, and can hide a weak instability. A mode can be low because its atoms are heavy, so these shares needn't show which atom is held most loosely.", "The fitted force constants give no imaginary phonon.", "Its harmonic spectrum, by frozen waves, isn't settled, since shifts of the atoms by about 0.003 Å changed the energy or the moments by more than harmonic forces allow. So its stability isn't known, and the same may have spoilt the numbers here.", "The remaining notes are on the crystal's structure and ground state.", "The crystal's relaxation began in space group C2/m with 12 atoms in the primitive cell, and didn't keep that symmetry.", "The magnetic order is undecided, since an order that lay near or below parallel spins in rougher runs has no final run on this structure."]}, "run_times": {"this_property": ["Drawing of randomly displaced supercells: 2 s on 4 vCPUs (AMD EPYC).", "r²SCAN single point, 72 runs (spin-polarised): from 4.8 min (72 atoms, 12 k-points) to 61 min (120 atoms, 20 k-points) on 16 vCPUs (AMD EPYC), summing to 26 h.", "r²SCAN single point (120 atoms, 16 k-points, spin-polarised): 23 min on 32 vCPUs (AMD EPYC).", "r²SCAN single point, with its SCF unconverged, 2 runs (120 atoms, 16 k-points, spin-polarised): 2.3 to 2.8 h each on 32 vCPUs (AMD EPYC).", "r²SCAN single point, out of memory (120 atoms, 16 k-points, spin-polarised): 3 s on 32 vCPUs (AMD EPYC).", "phono3py and FourPhonon, phonon Boltzmann transport with three-phonon scattering and randomly sampled four-phonon processes, after a fit of force constants to given forces (12 atoms, 735 three-phonon q-points): 7.9 min on 16 vCPUs (Intel Xeon).", "Together these used 587 vCPU-hours."]}}